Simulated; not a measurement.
{"formula": "BaPt2In2", "space_group": "I4/mmm", "property": "relaxed structure and formation energy", "method": {"name": "r²SCAN", "program": "our DFT code", "known_error": "On alloys and other crystals with few anions or none in our tests, it missed measured formation enthalpies by 0.05 eV per atom and volumes by 1.5% on average. Its competing phases and elements may have used any of our builds. Put on one zero, their energies agreed within 0.13 meV per atom in nine of ten, but about one magnetic run in fifty ended in another state."}, "notes": ["A learned potential took the relaxation's first steps, and DFT finished it. No distortion of lower symmetry was looked for, except any that an order of spins or orbitals brings, so the crystal may be unstable against one.", "The values with spin–orbit coupling rest on a further run, with no atom moved. All the others leave it out. In our tests on six compounds, our DFT code and VASP differed by 0.01 eV per atom on average in the coupling's effect on the formation energy.", "The hull is built from a list of measured and predicted phases of these elements, in the same method. Most of those were relaxed by a learned potential and then loosely by DFT, which in a few left the potential's cell as it was.", "In our tests the cohesive energies of 22 transition metals missed by 0.4 eV per atom on average, and a compound carries its elements' errors in proportion.", "The states at the Fermi level are averaged over about 0.1 eV.", "The formation energy is relative to bcc Ba, fcc Pt and tetragonal In."], "structure": {"cell": {"a": 4.948, "c": 10.315}, "sites": [["Ba", "2a", 0, 0, 0], ["Pt", "4d", 0, 0.5, 0.25], ["In", "4e", 0, 0, 0.3537]], "relaxed_in": "r²SCAN", "before_relaxation": {"source": "a calculated one from the Open Quantum Materials Database", "space_group": "I4/mmm", "cell": {"a": 4.968, "c": 10.427}, "sites": [["Ba", "2a", 0, 0, 0], ["Pt", "4d", 0, 0.5, 0.25], ["In", "4e", 0, 0, 0.3551]]}}, "values": {"formation_energy_eV_per_atom": -0.72, "energy_above_hull_meV_per_atom": 71, "cohesive_energy_eV_per_atom": 4.36, "band_gap_eV": 0.0, "states_at_fermi_level_per_eV_per_atom": 0.38, "unenhanced_sommerfeld_coefficient_mJ_per_K2_per_mol_of_atoms": 0.89, "density_g_per_cm3": 9.95, "volume_Å3_per_atom": 25.26, "magnetic_order": "none", "formation_energy_with_spin_orbit_eV_per_atom": -0.681, "band_gap_with_spin_orbit_eV": 0.0, "states_at_fermi_level_with_spin_orbit_per_eV_per_atom": 0.39, "dimensions_of_bonding": 3, "is_polar": false, "nearest_neighbours_Å": {"Pt–In": 2.7, "Ba–Pt": 3.57}, "neighbours": {"Ba": "8 Pt at 3.57 Å and 10 In (2 at 3.65 and 8 at 3.81 Å)", "Pt": "4 In at 2.70 Å, 4 Pt at 3.50 Å and 4 Ba at 3.57 Å", "In": "4 Pt at 2.70 Å, 1 In at 3.02 Å and 5 Ba (1 at 3.65 and 4 at 3.81 Å)"}, "lowest_mixture_of_other_formulas": [{"formula": "Ba4Pt9In13", "space_group": "P-6m2", "share_of_atoms": 0.8, "formation_energy_eV_per_atom": -0.765, "structure_is_by_analogy": true}, {"formula": "Ba2Pt3", "space_group": "Cmce", "share_of_atoms": 0.154, "formation_energy_eV_per_atom": -0.903, "structure_is_from": "OQMD"}, {"formula": "BaPt2", "space_group": "Fd-3m", "share_of_atoms": 0.046, "formation_energy_eV_per_atom": -0.863, "structure_is_from": "the Materials Project"}], "energy_above_that_mixture_meV_per_atom": 71}, "notes_on_the_results": {"notes": ["Another structure of this formula, one from the Materials Project in space group I4/mmm too but with its atoms arranged differently, lies 70 meV per atom below the crystal. That structure has a formation energy of −0.790 eV per atom and 24.3 Å³ per atom, and is listed with 5 atoms in its primitive cell. On its own mesh of k-points, that structure's gap is zero in r²SCAN.", "No lower state came from starting with parallel spins."]}, "run_times": {"relaxation_and_ground_state": ["The learned potential PET-MAD, first guess at the structure, which DFT may not use (5 atoms): 12 s on 4 vCPUs (AMD EPYC).", "Our DFT code, r²SCAN single point, 5 runs (5 atoms): from 7 s (75 k-points, spin-polarised) to 24 s (800 k-points) on 4 vCPUs (Intel Xeon), summing to 65 s.", "Our DFT code, r²SCAN relaxation (5 atoms, 400 k-points, 6 steps): 22 s on 4 vCPUs (Intel Xeon).", "Our DFT code, r²SCAN single point with band energies (5 atoms, 400 k-points, bands at 153 k-points): 25 s on 4 vCPUs (Intel Xeon).", "Our DFT code, r²SCAN single point with density of states (5 atoms, 147 k-points, 1,176-point k-mesh for the density of states): 27 s on 4 vCPUs (Intel Xeon).", "Our DFT code, r²SCAN+SOC single point with density of states (5 atoms, 147 k-points, 1,176-point k-mesh for the density of states): 12 s on 16 vCPUs (AMD EPYC).", "Together these used 13 vCPU-minutes."]}}